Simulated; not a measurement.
{"formula": "HgCr2S4", "space_group": "Fd-3m", "property": "the optical frequencies, with the atoms that move in each", "method": {"name": "lattice dynamics at Γ, starting from the crystal as relaxed in BEEF-vdW", "program": "VASP 6.6.1", "run_in": "BEEF-vdW", "as_run": ["VASP calculated the vibrations at Γ from displacements in BEEF-vdW, for the relaxed crystal, in its magnetic order."], "in_general": "The harmonic frequencies at the zone centre of the primitive cell are calculated in the ground state's own method and magnetic order, for a metal or an insulator. They leave out the longitudinal shift, anharmonicity and the rest of the zone, so they can't show that a crystal is stable. Against 15 or more crystals' measurements, r²SCAN's and HSE06's highest frequency was typically 2 or 3% off, more if soft. Our DFT code gives the force constants, or VASP the forces on displaced atoms, from which our own scripts take them. The scripts impose the crystal's symmetry and the acoustic sum rule, and find the modes."}, "notes": ["VASP calculated the vibrations at Γ from displacements in BEEF-vdW, for the relaxed crystal, in its magnetic order."], "values": {"lowest_optical_vibration_at_Γ_in_cm⁻¹": 60, "highest_vibration_at_Γ_without_the_longitudinal_shift_in_cm⁻¹": 351}, "structure": {"origin_choice": 2, "cell": {"a": 10.415}, "sites": [["Hg", "8a", 0.125, 0.125, 0.125], ["Cr", "16d", 0.5, 0.5, 0.5], ["S", "32e", 0.267, 0.267, 0.267]], "relaxed_in": "BEEF-vdW", "starting_structure": "a calculated one from the Materials Project"}, "notes_on_the_results": {"notes": ["Optical vibrations at Γ in cm⁻¹, each with the element that has the largest share of its kinetic energy: 60 (×3, 97% Hg), 67 (×3, 48% Hg), 124 (×3, 56% Cr), 194 (×2, 82% Cr), 218 (×3, 100% S), 220 (×3, 63% Cr), 236 (×2, 100% S), 249 (×3, 99% S), 272 (×2, 82% S), 273 (×3, 56% S), 287 (88% Cr), 295 (×3, 50% Cr), 306 (×3, 98% S), 331 (×3, 63% S), 344 (88% S), 351 (100% S). In a polar crystal these are the transverse frequencies.", "Each element's frequency in cm⁻¹, if one of its atoms moved in every primitive cell, all in step, with the other atoms held, as a root mean square over sites and directions: Hg 74, Cr 232 and S 260. The root mean square of all the frequencies at Γ, with the three acoustic ones as zero, is 234 cm⁻¹."]}, "run_times": {"this_calculation": ["VASP, BEEF-vdW forces in one displaced cell for Γ phonons, 8 runs (14 atoms, spin-polarised): from 7.7 min (5×5×5 k-mesh) to 26 min (8×8×8 k-mesh) on 16 vCPUs, summing to 2.2 h."]}}